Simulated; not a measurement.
{"material": "amorphous W₅₆N₃₉Pd₅", "nominal_atomic_percent": {"N": 39.0, "Pd": 5.0, "W": 56.0}, "how_its_cells_were_made": "The learned potential PET-MAD-S 1.6 cooled 6 melts of about 100 atoms (starting temperature 3900 to 4200 K) at 85 to 92 K/ps, with its pressure corrected to DFT's, to 45% of their starting temperature, and then to 300 K in a few ps. VASP, in r²SCAN at one k-point, without spin, then relaxed each glass's atoms and volume at 0 K. Springs keep nitrogen atoms from pairing while a cell is hot, so a real melt might lose that nitrogen as gas. So fast a quench leaves more disorder than a real glass has, and the composition may really crystallise or unmix.", "cell": "Number 4 of 5. One cell's values scatter about the glass's.", "atoms_in_the_cell": {"N": 38, "Pd": 5, "W": 55}, "structure": {"method": "A learned potential's quench, relaxed in r²SCAN by VASP.", "cubic_cell_side_angstrom": 10.843, "positions_angstrom": {"N": [[10.06, 0.2, 8.71], [8.18, 5.6, 3.71], [7.58, 6.06, 7.88], [1.26, 9.65, 0.87], [7.35, 4.91, 0.28], [4.05, 10.06, 9.5], [6.44, 3.73, 3.55], [3.14, 2.13, 6.93], [6.56, 10.38, 3.71], [1.16, 8.51, 9.15], [0.97, 10.8, 6.06], [0.28, 1.18, 0.37], [7.85, 7.75, 0.59], [3.47, 8.86, 4.04], [4.45, 5.59, 2.6], [8.72, 8.93, 9.15], [3.4, 7.3, 7.97], [10.71, 7.31, 0.6], [3.79, 6.84, 10.77], [6.15, 8.35, 9.39], [2.04, 1.35, 3.76], [0.29, 2.32, 7.24], [4.47, 2.43, 0.75], [9.63, 5.62, 9.66], [1.1, 7.1, 6.06], [5.76, 7.26, 6.81], [9.21, 10.06, 0.73], [2.03, 0.33, 8.48], [4.75, 8.41, 1.94], [8.68, 8.73, 3.02], [1.6, 3.91, 0.77], [3.66, 9.9, 6.47], [0.53, 4.98, 7.55], [6.37, 7.74, 4.37], [1.71, 3.54, 5.17], [3.45, 6.75, 5.15], [5.42, 4.91, 8.9], [8.68, 9.16, 6.67]], "Pd": [[7.28, 1.72, 1.11], [10.78, 9.9, 4.36], [9.65, 1.91, 3.22], [8.68, 3.72, 5.51], [8.73, 0.81, 5.4]], "W": [[1.46, 6.8, 8.0], [10.49, 8.92, 1.91], [10.13, 7.6, 9.38], [4.79, 8.76, 7.78], [2.36, 10.81, 10.47], [4.73, 7.25, 3.65], [0.58, 5.26, 5.25], [8.19, 10.67, 7.97], [0.55, 9.95, 7.93], [0.81, 4.76, 9.8], [8.79, 3.79, 10.03], [2.82, 9.12, 2.14], [4.74, 8.64, 10.7], [9.25, 0.9, 10.45], [4.38, 5.94, 6.73], [0.78, 6.32, 2.32], [3.19, 4.93, 4.24], [6.9, 1.73, 9.18], [10.07, 7.76, 6.25], [9.48, 5.6, 7.5], [3.82, 2.06, 5.04], [3.54, 1.12, 2.1], [7.68, 4.14, 2.08], [7.26, 6.31, 5.63], [1.92, 3.58, 7.68], [1.58, 3.25, 3.0], [5.41, 10.46, 5.47], [10.58, 3.06, 0.94], [6.25, 1.62, 3.74], [8.31, 10.57, 2.53], [7.82, 9.07, 4.89], [2.94, 2.93, 10.37], [0.68, 1.76, 9.18], [7.42, 8.0, 7.77], [4.74, 3.53, 2.48], [4.58, 3.18, 7.99], [0.99, 0.49, 2.12], [3.54, 5.5, 9.31], [5.68, 3.94, 5.34], [9.15, 2.39, 7.74], [5.02, 0.75, 10.59], [6.96, 4.25, 7.72], [5.78, 3.72, 10.55], [8.87, 6.32, 0.72], [0.54, 1.8, 5.35], [1.76, 7.65, 4.3], [5.58, 10.21, 1.91], [4.02, 0.57, 7.92], [9.49, 7.12, 3.81], [3.0, 5.38, 1.21], [9.97, 4.52, 3.25], [1.86, 7.64, 0.03], [2.56, 10.43, 4.84], [7.42, 9.68, 10.64], [6.48, 1.65, 6.48]]}}, "density": {"method": "The volume that VASP's r²SCAN gave after the learned potential's quench.", "known_error": "Against 31 measured amorphous metals it was 3% high on average, and its root-mean-square error in a change was 9%.", "g_per_cm3": 14.6}, "resistivity": {"method": "Calculated by the Kubo–Greenwood formula, in r²SCAN without spin, by our plane-wave PAW DFT code, at 500 eV on a shifted 3×3×3 mesh. The formula's delta function is broadened to a half-width of 0.1 eV at 1/e of its height. The conductivity is averaged over the axes. The structure is VASP's relaxed one, with no thermal motion, so the temperature enters only by the Fermi function. Spin–orbit coupling, localisation beyond the cell, and a real sample's impurities, voids and surfaces are left out.", "known_error": "It narrowly missed our bar on 93 measured amorphous metals with under 40% of Mn, Fe and Co. It was about 10% low on average, and the root-mean-square error of the logarithm was 26% (32% among films), against 53% for one constant. By a split made afterwards, the 71 that are based on transition metals give 21% against 28%, with 83% of clearly different pairs in the right order, where our bar is 85%. All ten that measure over 300 µΩ cm came out at 0.4 to 0.7 of that. Only one of the 93 held nitrogen, and none was a boride or phosphide of an early transition metal.", "cautions": ["Some of these results are doubtful; see the notes after them."], "at_300_k_microohm_cm": 272.0, "at_other_broadenings_microohm_cm": {"0.05 eV": 277.0, "0.2 eV": 244.0, "0.4 eV": 218.0}, "notes_on_the_results": {"cautions": ["In this cell, the program found no broadening at which the conductivity is level at 300 K.", "The ten checked alloys that were calculated at over 200 µΩ cm came out at 0.5 to 1.4 of their measured values, and mostly too low."]}}, "density_of_states": {"method": "Our sums over the same levels, in r²SCAN without spin, by our plane-wave PAW DFT code, each broadened by exp(−x²/s²) with s = 0.15 eV, and counting both spins.", "known_error": "It wasn't checked against measurements. A measured Sommerfeld coefficient is larger than the bare one, by the electrons' coupling to vibrations and spins.", "at_the_fermi_level_per_ev_and_atom": 0.39}, "run_times": ["r²SCAN ground state and Kubo–Greenwood sums in our DFT code (98 atoms): 160 s on 16 vCPUs (AMD EPYC)."]}